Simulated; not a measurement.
{"formula": "Ca5Ga2Ge5", "space_group": "C2/m", "property": "orbital make-up of the electronic states", "method": {"name": "r²SCAN, with Löwdin's projections of the states", "program": "our DFT code", "known_error": "In our tests on 61 crystals, our DFT code and VASP agreed within 0.05 eV on a centre and 1 point on a share nine times in ten, but another choice of orbitals often changes a share by 10 to 60% of itself, and typically moves a centre by 0.1 eV, or by 0.3 for an early metal's d and 0.7 for a metal's p."}, "notes": ["Our DFT code projects the states on free atoms' orbitals, made orthogonal by Löwdin's method, and our own script averages over energy, so counts and shares are approximate.", "A shell's centre is the mean energy of the middle 80% of its filled states, over all its element's atoms, and its marks are the means around their 10% and 90% points. Its count includes its share of the bonds, so a formally empty shell has one too.", "Energies are from the Fermi level, and states are counted down to −17 eV. A shell may have gaps between its marks, so its centre is a mean and needn't be a level. Weight in a distant band can pull a mark far out, and the centre too.", "Densities of states are of both spins, and are converged to about 5%, except beside narrow peaks and in dips. Those at the Fermi level are averaged over about 0.1 eV, so beside a steep edge they take in its tail.", "The rest of the states lies in shells that aren't named, such as most elements' outer s, or in no orbital, as between the atoms. Most metals' empty p shells aren't projected on, so their neighbours' counts and shares take in part of that weight.", "The empty d shell of Ca is projected on for the shares, and not for the counts.", "The d shell of Ca is wide enough to take in part of the neighbours' states, so its weight at the Fermi level can be too high."], "structure": {"cell": {"a": 15.222, "b": 4.233, "c": 11.585, "beta": 130.2}, "sites": [["Ca", "2a", 0, 0, 0], ["Ca", "4i", 0.1053, 0, 0.4261], ["Ca", "4i", 0.2007, 0, 0.8301], ["Ga", "4i", 0.3621, 0, 0.7428], ["Ge", "2d", 0, 0.5, 0.5], ["Ge", "4i", 0.2513, 0, 0.3155], ["Ge", "4i", 0.4432, 0, 0.1711]], "relaxed_in": "r²SCAN", "starting_structure": "a calculated one from the Alexandria database"}, "values": {"filled_shells": {"Ga 4s": {"electrons_per_atom": 1.2, "centre_eV": -7.19, "lower_mark_eV": -10.1, "upper_mark_eV": -3.8}, "Ga 4p": {"electrons_per_atom": 2.5, "centre_eV": -3.42, "lower_mark_eV": -8.8, "upper_mark_eV": -0.7}, "Ge 4s": {"electrons_per_atom": 1.6, "centre_eV": -8.12, "lower_mark_eV": -10.0, "upper_mark_eV": -3.6}, "Ge 4p": {"electrons_per_atom": 3.4, "centre_eV": -2.09, "lower_mark_eV": -5.3, "upper_mark_eV": -0.6}}, "states_at_the_fermi_level_per_eV_per_atom": 0.32, "mean_states_per_eV_per_atom_in_ranges_from_the_fermi_level": {"−1.5 to 0 eV": 0.49, "−0.3 to 0 eV": 0.36, "0 to 0.3 eV": 0.33, "0 to 1.5 eV": 0.38}, "shares_at_the_fermi_level_percent": {"Ge 4p": 43, "Ca 3d": 34, "Ga 4p": 17, "Ge 4s": 2, "Ga 4s": 1, "the rest": 3}, "states_at_the_fermi_level_per_eV_per_atom_of_its_element": {"Ca 3d": 0.27, "Ga 4s": 0.015, "Ga 4p": 0.33, "Ge 4s": 0.012, "Ge 4p": 0.34}}, "ground_state": {"method": "r²SCAN", "program": "our DFT code", "energy_above_hull_meV_per_atom": 115, "magnetic_order": "none"}, "notes_on_the_results": {"notes": ["Within 1.5 eV of the Fermi level the density of states, per eV and atom and averaged over about 0.1 eV, is highest (0.69) at −0.85 eV. Within 1.5 eV of the Fermi level it is lowest (0.32) at +0.15 eV."]}, "run_times": {"this_property": ["Our DFT code, r²SCAN single point with density of states, 2 runs (12 atoms, 9×9×9 k-mesh, 17×17×17 k-mesh for the density of states): 2.8 to 6.0 min each on 16 vCPUs.", "Of these, the runs added for the analysis of the shells (methods run: r²SCAN) used 96 vCPU-minutes.", "Of these, the runs added for the analysis of the Fermi level (methods run: r²SCAN) used 44 vCPU-minutes.", "A calculation may also rest on runs that weren't added for it."]}}